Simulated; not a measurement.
{"material": "amorphous Si₅₈Mg₄₂ oxynitride with 26% N", "family": "silicate glasses and oxynitrides", "design": {"base": "Si", "second": "Mg", "second_percent": 42, "third": null, "third_percent": 0, "fourth": null, "fourth_percent": 0, "nitrogen": 26}, "nominal_atomic_percent": {"Mg": 17.51, "N": 15.16, "O": 43.14, "Si": 24.18}, "method": "The learned potential PET-MAD-S 1.6 cooled 6 melts of about 101 atoms (starting temperature 3800 to 4100 K) at 83 to 90 K/ps, with its pressure corrected to DFT's, to 45% of their starting temperature, and then to 300 K in a few ps. r²SCAN+rVV10 then relaxed each glass's atoms and volume at 0 K. Springs kept the hot anions from pairing. So fast a quench leaves more disorder than a real glass has, and the composition may really crystallise or unmix. VASP then calculated the cells in r²SCAN+rVV10 at one k-point, without spin. A learned potential proposes how the ions follow a strain or a field, and directions in which it slides are pinned. That can leave one cell's modulus a fifth too high. The moduli are Voigt's averages, an upper bound. Neighbours are counted within 1.32 times the cation's usual distance to its three nearest anions, and their means are over the cations. The mean bond length averages each kind of bond's median. The formation energy is from the elements' crystals and molecules, with no correction. The electrons' responses are plain r²SCAN's. The spectrum is of independent electrons on a finer mesh, with the empty bands raised by HSE06's shift. Tauc's line is fitted where α is 30,000 to 200,000 per cm, and no gap is given where it ends well below the cells' lowest transitions. The index is at 633 nm, from ε∞ in a finite field, with that spectrum's dispersion.", "check_against_measurements": {"summary": "Against measurements on dense films and bulk glasses of oxides and oxynitrides, this method's mean error, and its root-mean-square error in a change, were: density 1% low and 5% (45 cases); Young's modulus 18% low and 21% (29 cases); index 1% high and 3% (34 cases); dielectric constant κ 3% low and 37% (76 cases); Tauc gap 13% low and 23% (31 cases, and 1 with no value). Over amorphous materials of all sorts, they were 1% high and 2% for 50 bond lengths, and 1% high and 13% for 53 coordination numbers. No formation energy or thermal conductivity was compared.", "properties": {"density": {"bar": "met", "least_change_taken_as_resolved": "12%"}, "Young's modulus": {"bar": "missed, with an error in a change of 21% (23% among films), against a bar of 11% and 64% for predicting no change", "least_change_taken_as_resolved": "26%"}, "refractive index": {"bar": "missed, with an error in a change of 4.1% among films, against a bar of 3.5% and 19% for predicting no change", "least_change_taken_as_resolved": "7%"}, "dielectric constant κ": {"bar": "missed, with an error in a change of 37% (45% among films), against a bar of 15% and 90% for predicting no change", "least_change_taken_as_resolved": "45%"}, "Tauc gap": {"bar": "missed, with an error in a change of 23%, against a bar of 9% and 39% for predicting no change", "least_change_taken_as_resolved": "26%"}, "mean bond length": {"bar": "missed, with an error in a change of 2.7% among films, against a bar of 2% and 22% for predicting no change", "least_change_taken_as_resolved": "4%"}, "mean coordination number": {"bar": "missed, with an error in a change of 13% (15% among films), against a bar of 10% and 69% for predicting no change", "least_change_taken_as_resolved": "17%"}}}, "density_g_per_cm3": {"mean": 2.81, "standard_error": 0.031, "cells": 6}, "youngs_modulus_gpa": {"mean": 122.937, "standard_error": 5.251, "cells": 6}, "refractive_index": {"mean": 1.704, "standard_error": 0.005, "cells": 4}, "static_dielectric_constant": {"mean": 8.115, "standard_error": 0.255, "cells": 4}, "tauc_gap_ev": {"mean": 5.196, "standard_error": 0.119, "cells": 4}, "mean_coordination": {"mean": 4.325, "standard_error": 0.048, "cells": 6}, "mean_bond_length_angstrom": {"mean": 1.852, "standard_error": 0.006, "cells": 6}, "formation_energy_ev_per_atom": {"mean": -2.452, "standard_error": 0.011, "cells": 6}, "neighbours": {"Mg": {"N": {"number": 1.198, "median_distance_angstrom": 2.133}, "O": {"number": 3.566, "median_distance_angstrom": 2.042}}, "N": {"Mg": {"number": 1.38, "median_distance_angstrom": 2.133}, "Si": {"number": 2.196, "median_distance_angstrom": 1.713}}, "O": {"Mg": {"number": 1.454, "median_distance_angstrom": 2.042}, "Si": {"number": 1.473, "median_distance_angstrom": 1.644}}, "Si": {"N": {"number": 1.384, "median_distance_angstrom": 1.713}, "O": {"number": 2.623, "median_distance_angstrom": 1.644}}}, "spectrum": {"note": "Near and below the gap it includes the defect states that so fast a quench leaves.", "photon_energy_ev": [4.2, 4.7, 5.2, 5.7, 6.2, 6.7, 7.2, 7.7, 8.2], "epsilon_2": [0.001, 0.008, 0.036, 0.099, 0.244, 0.425, 0.722, 1.072, 1.387]}, "notes_on_the_results": {"remarks": ["HSE06's highest filled and lowest empty levels at Γ, which may be a defect's, lie 3.93, 4.65, 4.50, 4.61 eV apart in the cells. It puts the six levels on each side of the gap 0.97 eV further apart, on average, than r²SCAN does.", "Tauc's line is fitted to the cells' mean r²SCAN spectrum of independent electrons, raised by that much, where α is 30,000 to 200,000 cm⁻¹. α first reaches 10,000 cm⁻¹ at 5.45 eV and 100,000 cm⁻¹ at 7.05 eV.", "The cells' own indices are 1.698, 1.711, 1.693, 1.713, and those cells' mean density is 2.842 g/cm³."]}, "run_times": ["melt and quench on the learned potential PET-MAD-S 1.6, 6 runs (96 to 103 atoms): 4,322 to 7,892 s each on 4 vCPUs (AMD EPYC).", "r²SCAN+rVV10 relaxation in VASP, 6 runs (96 to 103 atoms): 173 to 426 s each on 16 vCPUs (AMD EPYC, Intel Xeon).", "r²SCAN response to a field in VASP, 4 runs (96 to 103 atoms): 540 to 1,153 s each on 16 vCPUs (AMD EPYC, Intel Xeon).", "r²SCAN+rVV10 force constants in VASP, 4 runs (96 to 103 atoms): 315 to 611 s each on 16 vCPUs (AMD EPYC, Intel Xeon).", "r²SCAN+rVV10 elastic constants in VASP, 6 runs (96 to 103 atoms): 496 to 952 s each on 16 vCPUs (AMD EPYC, Intel Xeon).", "HSE06 levels in VASP, 4 runs (96 to 103 atoms): 79 to 124 s each on 16 vCPUs (AMD EPYC, Intel Xeon).", "r²SCAN optical spectrum in VASP, 4 runs (96 to 103 atoms): 239 to 553 s each on 16 vCPUs (AMD EPYC, Intel Xeon)."]}